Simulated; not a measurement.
{"formula": "Hf2S", "space_group": "P-3m1", "property": "surface energy and work function", "of": {"face": "(1 0 -1 0)", "terminations": ["Hf, with Hf at 0.99 Å beneath it as cut", "S, with Hf at 0.99 Å beneath it as cut"]}, "method": {"name": "r²SCAN on a slab", "program": "dft", "known_error": "In our r²SCAN tests, work functions were 0.2 eV too low on average and up to 0.7 (37 faces of 16 crystals), and five elements' mean surface energies within 21% of measurement; compounds' are untested."}, "notes": ["The surface stress is rough: in our test on one face of a metal, it went from 0.8 to 1.9 N/m with the mesh and the thickness.", "The cut breaks 25.6 Hf–Hf (3.07 to 3.43 Å) and 15.4 Hf–S (2.59 Å) bonds per nm², for the two new faces together.", "The slab's two sides differ, so its energy and stress are their means, and any pair of numbers is in the order of the terminations.", "The slab is bare and stoichiometric. A learned potential (PET-OMat) chose its cut and starting positions, from which r²SCAN relaxed it, with its middle held. A reconstruction may have been missed, and no other thickness was tried.", "The values leave out spin–orbit coupling."], "caution": "The crystal's structure or ground state is in some doubt; see the notes after the results.", "structure": {"cell": {"a": 3.429, "c": 5.688}, "sites": [["Hf", "2d", "1/3", "2/3", 0.294], ["S", "1a", 0, 0, 0]], "relaxed_in": "r²SCAN", "starting_structure": "a calculated one from the Alexandria database", "slab": {"atoms": 15, "thickness_A": 14.8, "surface_cell": {"a": 3.43, "b": 5.69, "gamma": 90.0}}}, "values": {"mean_surface_energy_J_per_m2": 2.0, "work_function_eV": [3.72, 4.81], "mean_tensile_surface_stress_averaged_over_directions_N_per_m": 2.2, "outer_atoms_move_out_from_slab_middle_A": [{"Hf": -0.11}, {"S": 0.08}]}, "ground_state": {"method": "r²SCAN", "program": "dft", "energy_above_hull_meV_per_atom": 30, "magnetic_order": "none"}, "notes_on_the_results": {"notes": ["Another cut of this face gives 1.88 J/m².", "The remaining notes are on the crystal's structure and ground state.", "The crystal lies 30 meV per atom above another structure of this formula, one from the Materials Project in space group P6_3/mmc."]}, "run_times": {"this_property": ["The learned potential PET-OMat, first guess at the structure, which DFT may not use (3 atoms): 10 s on 4 vCPUs (AMD EPYC).", "The learned potential PET-OMat, screening and relaxations of candidate slabs, 3 runs (at most 112 atoms): from 19 s (1 face) to 1.7 min (13 faces) on 16 vCPUs, summing to 2.5 min.", "r²SCAN relaxation in a fixed cell, 4 runs (cell with vacuum): from 25 s (18 atoms, 77 k-points, 5 steps) to 94 s (30 atoms, 42 k-points, 6 steps) on 16 vCPUs, summing to 4.0 min.", "r²SCAN single point, 6 runs: from 16 s (6 atoms, 1,920 k-points) to 58 s (30 atoms, 80 k-points, cell with vacuum) on 16 vCPUs (AMD EPYC), summing to 3.4 min.", "r²SCAN single point, 2 runs (3 atoms): 62 s (3,520 k-points) and 63 s (3,600 k-points) on 4 vCPUs (Intel Xeon).", "Together these used 2.8 vCPU-hours.", "These runs were for 4 cuts of its faces together."]}}